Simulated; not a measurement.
{"formula": "CaSnS2", "space_group": "P2_1/m", "property": "effective masses", "method": {"name": "r²SCAN+rVV10 without spin–orbit coupling or phonons, as the bare bands' conductivity masses, averaged over each edge's carriers at 300 K", "program": "The DFT code and BoltzTraP2 26.3.1", "known_error": "In our tests against HSE06 with spin–orbit coupling, r²SCAN's mean masses were 8% off for the electrons of 12 semiconductors and 13% off for the holes of nine, which were mostly too light."}, "notes": ["The layers lie in the ab plane.", "A carrier's mass is the harmonic mean over directions.", "The distance to the next band is the least at one k-point, among the states within 0.1 eV of the edge.", "Spin–orbit coupling on its heavy atoms can change the masses markedly.", "Coordinates of k are in the reciprocal axes of the conventional cell."], "caution": "The crystal's structure or ground state is in some doubt; see the notes after the results.", "values": {"electron_mass_mₑ": 0.22, "electron_masses_by_direction_mₑ": {"at 4° from c": 0.66, "across that direction": 0.17}, "electron_mass_within_layers_mₑ": 0.17, "electron_density_of_states_mass_mₑ": 0.25, "effective_density_of_conduction_states_at_300_K_per_cm3": 3e+18, "conduction_bottom_at": "zone-boundary point k = (0.5, 0, 0)", "distance_to_the_next_conduction_band_eV": 0.7, "hole_mass_mₑ": 0.17, "hole_masses_by_direction_mₑ": {"along b": 0.11, "along a": 0.13, "normal to the ab plane": 13}, "hole_mass_within_layers_mₑ": 0.12, "hole_density_of_states_mass_mₑ": 0.48, "effective_density_of_valence_states_at_300_K_per_cm3": 8.4e+18, "valence_top_at": "zone-boundary point k = (0.5, 0, −0.5)", "distance_to_the_next_valence_band_eV": 0.24}, "structure": {"cell": {"a": 4.143, "b": 4.018, "c": 11.428, "beta": 95.87}, "sites": [["Ca", "2e", 0.2125, 0.25, 0.3777], ["Sn", "2e", 0.3073, 0.25, 0.8788], ["S", "2e", 0.1053, 0.25, 0.1388], ["S", "2e", 0.2886, 0.25, 0.6279]], "relaxed_in": "r²SCAN+rVV10", "starting_structure": "a calculated one from the Open Quantum Materials Database"}, "ground_state": {"method": "r²SCAN+rVV10", "program": "dft", "energy_above_hull_meV_per_atom": 51, "magnetic_order": "none"}, "notes_on_the_results": {"notes": ["The remaining notes are on the crystal's structure and ground state.", "Another structure of this formula, one built by analogy with a form of BaSnS₂, in space group P2_1/c, lies 9 meV per atom below the crystal.", "At its size, the gap in r²SCAN+rVV10 is typically 20 to 40% too narrow, by our tests, and can be under half the real one."]}, "run_times": {"this_property": ["r²SCAN+rVV10 single point with band energies, 5 runs (8 atoms, 120 k-points): from 8 s (bands at 84 k-points) to 14 s (bands at 203 k-points) on 16 vCPUs (AMD EPYC), summing to 58 s.", "BoltzTraP2, band interpolation and Boltzmann transport (8 atoms, 3 bands, 512 irreducible k-points): 5 s on 4 vCPUs (AMD EPYC).", "Together these used 16 vCPU-minutes."]}}